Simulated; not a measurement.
{"material": "RhTe on InAlAs₂(001)", "family": "metallic compounds on III–V and II–VI semiconductors", "design": {"semiconductor": "InAlAs2", "face": "(001)", "contact": "RhTe"}, "name": "RhTe on InAlAs₂(001)", "semiconductor": "InAlAs2", "semiconductor_face": "(001)", "contact": "RhTe", "contact_structure": "relaxed from COD 4124647", "contact_space_group": "P6_3/mmc", "spin": "none, so any magnetic order is left out", "terminating_element": null, "segregated_element": null, "method": "Periodic cells of alternating semiconductor and contact, each with two interfaces and its own orientation of the contact, which takes the strain. The learned potential PET-MAD chose each cell's endings and arrangement. Our DFT code then relaxed all but the semiconductor's middle in r²SCAN (PAW, 480 eV). A barrier joins r²SCAN's Fermi level to the bulk's HSE06 band edges through the electrostatic potential in that middle, with spin–orbit coupling in the valence edge. It and the interface energy are means of the cell's two interfaces. The interface energy is against the bulk semiconductor and the strained contact, whose strain energy is the learned potential's, at the chemical potentials given, which are in the middle of any range that is left free, and against the pure element for any added atoms. That with no reservoir has each cell at the potentials that favour it least, of those that the two crystals allow with the difference between the two mixed elements held as given. A relaxation has settled once its forces are under 0.12 eV/Å and the next step promises under 0.03 eV, or once they are under 0.35 eV/Å and two steps have gained under 0.03 eV.", "check_against_measurements": {"summary": "This method failed its comparison with measurements on such contacts. Against 47 published barriers of cleanly laid contacts on III–V crystals, nearly all pure metals and two on an antimony-covered face, it was 0.30 eV off (root mean square), and 0.19 eV too low on average. The difference between two contacts on one crystal was 0.22 eV off, which is worse than the 0.17 eV of predicting none, though the difference between two semiconductors under one metal did beat that. These compounds, the ordered alloys and interface energies are unchecked. So these values are this method's, and aren't known to be a real contact's.", "properties": {}}, "notes": ["with one cell, the barrier is that of the arrangement found, and another search could give a different one", "arsenic's chemical potential is against its layers as r²SCAN relaxed them, which lie much further apart than in grey arsenic", "every interface is clean and at 0 K; the search lets the outer 3 to 4 Å of each crystal mix, which for a reactive metal can take up most or all of the contact, as that may be only 11 Å thick", "the search is short and can miss the lowest arrangement, and the barriers have no image lowering or band bending", "the k-mesh is shifted to leave out the zone's centre, so states at a band's very edge aren't sampled; a negative barrier means that the Fermi level lies in the band, and its size is rough", "VASP supplied the band edges' small steps from the k-mesh to the true extrema, and the spin–orbit shift", "the two mixed elements' chemical potentials differ as the energies of formation of InAs and AlAs do, or as nearly as the contact allows", "InAlAs₂ is an ordered crystal, which stands for the alloy with equal parts"], "caution": "Some of these results are doubtful; see the notes after them.", "electron_barrier_eV": 0.44, "hole_barrier_eV": 0.92, "hse06_band_gap_eV": 1.36, "interface_energy_J_per_m2": 0.76, "interface_energy_with_no_reservoir_J_per_m2": 0.89, "values_are": "means over the cells", "cells_without_a_result": 0, "barrier_standard_error_eV": 0.14, "barrier_standard_error_is": "from the 0.14 eV by which such a contact's cells usually scatter", "chemical_potentials_against_the_elements_eV": {"In": -0.37, "Al": -0.85, "As": -0.37, "Rh": -0.34, "Te": -0.34}, "cells": [{"contact_face": "(10-10)", "contact_strains_percent": [3.0, -2.6], "area_angstrom2": 69.1, "formula": "Al16As32In18Rh22Te23", "electron_barrier_eV": 0.44, "hole_barrier_eV": 0.92, "interface_energy_J_per_m2": 0.76, "rough_electron_barriers_at_the_semiconductors_upper_and_lower_faces_from_the_field_in_its_middle_eV": [0.5, 0.37], "depth_of_the_deepest_atom_whose_bonding_differs_from_the_bulks_angstrom": 5.8, "k_mesh": [4, 2, 1], "largest_force_eV_per_angstrom": 0.096, "relaxation_settled": true, "thickest_mixed_layer_angstrom": 0.4, "contact_atoms": 45, "contact_atoms_over_3.6_angstrom_from_the_semiconductors": 30, "structure_from_the_learned_potential": {"lattice_angstrom": [[4.156, 4.156, 0.0], [-8.311, 8.311, 0.0], [1.739, -0.587, 37.707]], "species": ["Te", "Te", "Te", "Te", "Te", "Te", "Rh", "Rh", "Rh", "As", "In", "Rh", "As", "In", "Al", "Al", "Al", "Al", "As", "As", "As", "As", "As", "In", "In", "In", "In", "As", "As", "As", "As", "Al", "Al", "Al", "Al", "As", "As", "As", "As", "In", "In", "In", "In", "As", "As", "As", "As", "Al", "Al", "Al", "Al", "As", "As", "As", "As", "In", "In", "In", "In", "As", "As", "As", "As", "Al", "Al", "Al", "Al", "As", "As", "As", "As", "As", "In", "In", "In", "Te", "Te", "In", "Te", "Te", "Te", "Rh", "Rh", "Rh", "Rh", "Rh", "Rh", "Te", "Te", "Te", "Te", "Te", "Te", "Rh", "Rh", "Rh", "Rh", "Rh", "Rh", "Te", "Te", "Te", "Te", "Te", "Te", "Rh", "Rh", "Rh", "Rh", "Rh", "Rh"], "cartesian_positions_angstrom": [[-6.999, 8.786, -12.159], [-4.125, 6.102, -12.009], [-1.387, 3.364, -12.089], [1.933, 3.896, -11.076], [-0.704, 6.842, -10.822], [-3.476, 9.504, -10.871], [-4.039, 12.077, -9.744], [-0.398, 4.371, -9.805], [-6.041, 9.797, -9.912], [0.055, 2.027, -8.916], [-5.903, 6.952, -8.767], [-1.89, 8.377, -8.77], [1.07, 5.936, -8.525], [-2.919, 5.752, -9.014], [0.079, 7.845, -7.4], [-3.971, 8.421, -7.435], [0.003, 0.313, -7.138], [-0.061, 4.084, -7.294], [-4.919, 10.595, -7.984], [-1.967, 8.304, -6.011], [-6.162, 8.292, -5.916], [2.017, 4.171, -5.883], [-2.101, 4.152, -5.926], [-2.078, 6.233, -4.298], [-6.233, 6.233, -4.298], [2.078, 2.078, -4.298], [2.078, 6.233, -4.298], [0.0, 6.233, -2.695], [-4.156, 6.233, -2.695], [-4.156, 10.389, -2.695], [0.0, 2.078, -2.695], [0.0, 8.311, -1.348], [-4.156, 8.311, -1.348], [0.0, 0.0, -1.348], [0.0, 4.156, -1.348], [-2.078, 8.311, 0.0], [-6.233, 8.311, 0.0], [2.078, 4.156, 0.0], [-2.078, 4.156, 0.0], [-2.078, 6.233, 1.603], [-6.233, 6.233, 1.603], [2.078, 2.078, 1.603], [2.078, 6.233, 1.603], [0.0, 6.233, 3.206], [-4.156, 6.233, 3.206], [-4.156, 10.389, 3.206], [0.0, 2.078, 3.206], [0.0, 8.311, 4.554], [-4.156, 8.311, 4.554], [0.0, 0.0, 4.554], [0.0, 4.156, 4.554], [-2.076, 8.303, 5.913], [-6.232, 8.309, 5.9], [2.076, 4.148, 5.906], [-2.082, 4.149, 5.903], [-2.089, 10.393, 7.499], [-6.204, 10.38, 7.504], [2.027, 6.228, 7.502], [-2.055, 6.218, 7.512], [-0.011, 2.058, 9.058], [-4.155, 6.244, 9.09], [-4.139, 10.388, 9.162], [-0.008, 6.206, 9.179], [4.106, 4.202, 10.445], [-4.169, 4.199, 10.458], [-0.037, 4.06, 10.469], [-4.109, 8.276, 10.476], [-2.116, 4.072, 11.783], [-6.242, 8.358, 11.783], [2.068, 4.092, 11.867], [-2.063, 8.31, 11.888], [-5.573, 10.352, 13.074], [-1.656, 6.118, 13.446], [1.333, 6.223, 13.484], [-2.361, 10.423, 13.477], [-3.96, 6.84, 15.112], [-0.949, 3.761, 15.333], [1.299, 1.761, 15.325], [2.363, 4.7, 16.341], [-3.203, 10.321, 16.338], [-0.424, 7.455, 16.349], [-7.672, 8.573, 17.437], [-4.909, 5.729, 17.397], [-2.826, 7.843, 17.461], [-2.184, 2.946, 17.522], [-0.079, 5.066, 17.531], [-5.586, 10.641, 17.556], [0.298, 2.649, 18.72], [-2.501, 5.428, 18.642], [-5.257, 8.19, 18.635], [0.971, 6.131, 19.824], [-1.776, 8.897, 19.742], [-4.526, 11.694, 19.834], [-3.506, 4.41, 20.989], [-6.26, 7.174, 20.963], [-0.748, 1.645, 21.012], [-1.437, 6.498, 20.977], [-4.195, 9.256, 20.951], [1.356, 3.709, 21.0], [-1.089, 4.085, 22.195], [-3.83, 6.839, 22.167], [-6.626, 9.592, 22.118], [-0.34, 7.574, 23.304], [-3.119, 10.302, 23.277], [2.38, 4.804, 23.306], [-4.817, 5.77, 24.557], [-7.7, 8.615, 24.506], [-2.087, 3.101, 24.6], [-2.743, 7.852, 24.451], [-5.583, 10.63, 24.377], [-0.017, 5.21, 24.495]]}, "structure_relaxed_in_r2scan": {"lattice_angstrom": [[4.156, 4.156, 0.0], [-8.311, 8.311, 0.0], [1.836, -0.376, 37.709]], "species": ["Te", "Te", "Te", "Te", "Te", "Te", "Rh", "Rh", "Rh", "As", "In", "Rh", "As", "In", "Al", "Al", "Al", "Al", "As", "As", "As", "As", "As", "In", "In", "In", "In", "As", "As", "As", "As", "Al", "Al", "Al", "Al", "As", "As", "As", "As", "In", "In", "In", "In", "As", "As", "As", "As", "Al", "Al", "Al", "Al", "As", "As", "As", "As", "In", "In", "In", "In", "As", "As", "As", "As", "Al", "Al", "Al", "Al", "As", "As", "As", "As", "As", "In", "In", "In", "Te", "Te", "In", "Te", "Te", "Te", "Rh", "Rh", "Rh", "Rh", "Rh", "Rh", "Te", "Te", "Te", "Te", "Te", "Te", "Rh", "Rh", "Rh", "Rh", "Rh", "Rh", "Te", "Te", "Te", "Te", "Te", "Te", "Rh", "Rh", "Rh", "Rh", "Rh", "Rh"], "cartesian_positions_angstrom": [[-7.264, 8.754, -12.189], [-4.192, 5.994, -12.019], [-1.293, 3.578, -12.102], [1.916, 3.915, -11.069], [-0.632, 6.903, -10.564], [-3.564, 9.344, -11.013], [-4.099, 12.116, -9.787], [-0.408, 4.356, -9.727], [-6.068, 9.756, -10.068], [0.115, 2.003, -8.934], [-5.855, 6.988, -9.066], [-1.897, 8.418, -8.637], [1.1, 6.02, -8.591], [-2.857, 5.75, -8.909], [0.083, 7.876, -7.333], [-4.028, 8.368, -7.381], [-0.008, 0.225, -7.207], [-0.049, 4.098, -7.288], [-4.918, 10.496, -8.11], [-1.974, 8.3, -5.965], [-6.182, 8.296, -5.927], [2.036, 4.177, -5.9], [-2.077, 4.152, -5.894], [-2.078, 6.233, -4.298], [-6.233, 6.233, -4.298], [2.078, 2.078, -4.298], [2.078, 6.233, -4.298], [0.0, 6.233, -2.695], [-4.156, 6.233, -2.695], [-4.156, 10.389, -2.695], [0.0, 2.078, -2.695], [0.0, 8.311, -1.348], [-4.156, 8.311, -1.348], [0.0, 0.0, -1.348], [0.0, 4.156, -1.348], [-2.078, 8.311, 0.0], [-6.233, 8.311, 0.0], [2.078, 4.156, 0.0], [-2.078, 4.156, 0.0], [-2.078, 6.233, 1.603], [-6.233, 6.233, 1.603], [2.078, 2.078, 1.603], [2.078, 6.233, 1.603], [0.0, 6.233, 3.206], [-4.156, 6.233, 3.206], [-4.156, 10.389, 3.206], [0.0, 2.078, 3.206], [0.0, 8.311, 4.554], [-4.156, 8.311, 4.554], [0.0, 0.0, 4.554], [0.0, 4.156, 4.554], [-2.078, 8.294, 5.906], [-6.234, 8.304, 5.897], [2.076, 4.14, 5.9], [-2.083, 4.141, 5.895], [-2.094, 10.381, 7.498], [-6.21, 10.373, 7.511], [2.024, 6.218, 7.499], [-2.069, 6.206, 7.511], [-0.022, 2.045, 9.044], [-4.167, 6.215, 9.078], [-4.145, 10.365, 9.144], [-0.018, 6.182, 9.152], [4.102, 4.18, 10.436], [-4.19, 4.162, 10.443], [-0.071, 4.045, 10.461], [-4.132, 8.249, 10.471], [-2.147, 4.025, 11.774], [-6.261, 8.308, 11.78], [2.046, 4.068, 11.833], [-2.075, 8.27, 11.863], [-5.593, 10.331, 13.023], [-1.747, 6.074, 13.44], [1.339, 6.156, 13.516], [-2.341, 10.36, 13.505], [-4.025, 6.9, 15.094], [-0.979, 3.777, 15.323], [1.374, 1.796, 15.337], [2.336, 4.707, 16.318], [-3.251, 10.349, 16.35], [-0.505, 7.484, 16.342], [-7.688, 8.63, 17.39], [-4.891, 5.755, 17.341], [-2.823, 7.86, 17.64], [-2.288, 2.997, 17.483], [-0.134, 5.083, 17.534], [-5.649, 10.684, 17.686], [0.217, 2.63, 18.695], [-2.552, 5.43, 18.527], [-5.321, 8.216, 18.652], [0.878, 6.101, 19.827], [-1.757, 8.921, 19.805], [-4.519, 11.727, 19.845], [-3.345, 4.512, 20.827], [-6.303, 7.211, 20.986], [-0.842, 1.662, 20.948], [-1.262, 6.665, 21.353], [-4.191, 9.229, 21.001], [1.371, 3.615, 20.95], [-1.018, 4.118, 22.07], [-3.832, 6.864, 22.094], [-6.682, 9.596, 22.185], [0.043, 7.876, 23.315], [-3.062, 10.176, 23.254], [2.358, 4.91, 23.278], [-4.795, 6.044, 24.55], [-7.87, 9.136, 24.677], [-1.922, 3.087, 24.822], [-2.345, 7.738, 24.101], [-5.395, 10.811, 24.314], [-0.112, 5.424, 24.125]]}}], "notes_on_the_results": {"notes": ["the search could add or remove atoms at the chemical potentials given, as if from a reservoir, and the interface energy includes what that gained; had the two crystals been their only source, with pure elements left over or the alloy's proportions shifted, the same cells would give 0.89 J/m², or less if those elements reacted in turn", "along (001) this ordered alloy is a stack of pure planes, and the search tried only three of each face's four endings, so which parent compound's layer meets the contact, and a surplus of up to a plane, may come from that limit or from only a slight preference"]}, "run_times": ["structure search with the learned potential PET-MAD (111 atoms): 530 s on 16 vCPUs (AMD EPYC).", "r²SCAN relaxation in our DFT code (111 atoms): 317 s on 16 vCPUs (AMD EPYC).", "r²SCAN single point in our DFT code (111 atoms): 237 s on 16 vCPUs (AMD EPYC)."]}